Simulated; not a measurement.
{"formula": "CrVI4", "space_group": "P-1", "property": "effective masses", "method": {"name": "r²SCAN+U+rVV10 without spin–orbit coupling or phonons, as the bare bands' conductivity masses, averaged over each edge's carriers at 300 K", "program": "The DFT code and BoltzTraP2 26.3.1"}, "notes": ["A carrier's mass is the harmonic mean over directions.", "The distance to the next band is the least at one k-point, among the states within 0.1 eV of the edge.", "The moments are held in their order, which a real crystal may have lost at 300 K. Another order, even of nearly the same energy, can halve or double a heavy mass.", "Values are capped at 50 mₑ. A heavier mass is only rough, and the interpolation's noise can make it far too light.", "These masses can depend strongly on the U, and with the same U two codes differed by a quarter in one of our tests. Real carriers in such a crystal may hop as small polarons, which are left out.", "The remaining notes are on the crystal's structure and ground state.", "In our tests on five chlorides and bromides, the gap in r²SCAN with a U was up to 1.5 eV too narrow.", "r²SCAN+U+rVV10 can choose the wrong magnetic order, or give one to a crystal that really has none.", "With a U, an order of the d orbitals can distort a crystal far more than it really does."], "caution": "Some of these results are doubtful; see the notes after them.", "structure": {"cell": {"a": 7.827, "b": 8.042, "c": 8.125, "alpha": 104.77, "beta": 117.05, "gamma": 105.05}, "sites": [["Cr", "2i", 0.2494, 0.2482, 0.2491], ["V", "2i", 0.2511, 0.7524, 0.2513], ["I", "2i", 0.0253, 0.0697, 0.7784], ["I", "2i", 0.0431, 0.5932, 0.8113], ["I", "2i", 0.4548, 0.906, 0.6907], ["I", "2i", 0.4772, 0.4307, 0.7211]], "relaxed_in": "r²SCAN+U+rVV10 (U = 1 eV on Cr and 1 eV on V)", "starting_structure": "a calculated one from the Alexandria database"}, "values": {"electron_mass_mₑ": 10, "electron_masses_by_direction_mₑ": {"along a": 3.9, "at 22° from [01−1]": 40, "at 12° from the normal to the ac plane": "over 50"}, "electron_mass_within_layers_mₑ": 22, "electron_density_of_states_mass_mₑ": 12, "effective_density_of_conduction_states_at_300_K_per_cm3": 1e+21, "distance_to_the_next_conduction_band_of_its_spin_eV": 0.0, "hole_mass_mₑ": 2.4, "hole_masses_by_direction_mₑ": {"at 7° from [101]": 0.86, "at 9° from [10−1]": 13, "normal to the ac plane": "over 50"}, "hole_mass_within_layers_mₑ": 1.7, "hole_density_of_states_mass_mₑ": 4.1, "effective_density_of_valence_states_at_300_K_per_cm3": 2.1e+20, "distance_to_the_next_valence_band_of_its_spin_eV": 0.07}, "ground_state": {"method": "r²SCAN+U+rVV10", "program": "dft", "energy_above_hull_meV_per_atom": 9, "magnetic_order": "antiferromagnetic", "kind_of_order_is_decided_in_this_method": false}, "notes_on_the_results": {"notes": ["Electrons: 3.85 mₑ along a, 39.5 at 22° from [01−1] and 100 at 12° from the normal to the ac plane, with a harmonic mean of 10.2. Within the layers the mass runs from 12.3 mₑ at 2° from [101] to 95 at 3° from the normal to the ac plane, with a harmonic mean of 21.8, or 19.7 with the heavier counted as 50. Their density-of-states mass, with all bands and valleys, is 11.7 mₑ. At the edge's own wavevector, the next band of its spin lies 0.01 eV higher. Among the states within 0.1 eV of the edge, that vertical distance falls to zero.", "Holes: 0.86 mₑ at 7° from [101], 12.8 at 9° from [10−1] and 98 normal to the ac plane, with a harmonic mean of 2.40. Within the layers the mass runs from 0.87 mₑ along [101] to 98 normal to the ac plane, with a harmonic mean of 1.73, or 1.72 with the heavier counted as 50. Their density-of-states mass, with all bands and valleys, is 4.08 mₑ. At the edge's own wavevector, the next band of its spin lies 0.08 eV lower. Among the states within 0.1 eV of the edge, that vertical distance falls to about 0.07 eV.", "The gap of these bands, 0.90 eV, is well under HSE06's, 2.17, but HSE06 can overstate the gaps of such compounds, so either may be the nearer.", "The magnetic cell is twice as large as the crystal's primitive cell. That folds the bands, so the next band can be the same one, brought from another wavevector.", "The remaining notes are on the crystal's structure and ground state.", "The crystal's relaxation began in space group C2/m with 6 atoms in the primitive cell, and didn't keep that symmetry.", "The magnetic order is undecided, since the lowest states are too close to rank with confidence.", "The gap depends on the order: in r²SCAN+U+rVV10 and on the same k-points, another state, with a net moment of 7.0 μB per formula unit, has a gap that is 0.45 eV narrower.", "Against the structure on which the magnetic orders were first compared, the lowest one's relaxation strains the crystal by up to 2.9% and shifts atoms by up to 0.12 Å."], "on_the_method": {"known_error": "We have no test on magnets or on bands as narrow as its electrons', whose masses depend strongly on the functional and the U, and whose real carriers often hop as small polarons."}}, "run_times": {"this_property": ["r²SCAN+U+rVV10 single point with band energies, 6 runs (24 atoms, 72 k-points, spin-polarised): from 26 s (bands at 1 k-point) to 12 min (bands at 295 k-points) on 16 vCPUs, summing to 41 min.", "BoltzTraP2, band interpolation and Boltzmann transport (24 atoms, 8 bands, 558 irreducible k-points): 8 s on 4 vCPUs (Intel Xeon).", "Together these used 11 vCPU-hours."]}}